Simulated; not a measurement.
{"formula": "U3Ni4P4", "space_group": "Immm", "property": "plasma frequency and Fermi velocity", "method": {"name": "r²SCAN", "program": "The DFT code and BoltzTraP2 26.3.1", "known_error": "In our tests on 28 metals, its plasma frequencies missed the measured ones by 13% in the median and were mostly too high, most of all in the magnets Fe and FeSn, at 1.7 and 2.6 times the measured."}, "notes": ["BoltzTraP2 interpolated the bands from 2308 irreducible k-points. The sums over the Fermi surface are at 300 K, without spin–orbit coupling. The plasma frequency is Drude's, unscreened. All electrons are taken to have one mean free path λ, which isn't calculated. Correlations that make electrons heavier are left out.", "In reality an actinide's 5f bands are much changed by spin–orbit coupling and by correlation, which are left out, so these figures are only a rough guide wherever those bands reach the Fermi level.", "These are the figures of the magnetic order that is given, and can change much with that order.", "The remaining notes are on the crystal's structure and ground state.", "A partly filled 5f shell has several states in r²SCAN, and a calculation can end in one that is up to 0.1 eV per atom above the lowest, with another gap and another ranking of the magnetic orders. In our tests, r²SCAN's volumes for metals with moments on uranium ran from 4% too small to 7% too large.", "DFT can miss strong correlation in the 5f bands of uranium, so the real states at the Fermi level may be quite different.", "r²SCAN can give a metal moments that are too large, or that the real one lacks, and can choose the wrong order."], "caution": "The crystal's structure or ground state is in some doubt; see the notes after the results.", "values": {"plasma_frequency_eV": 1.67, "rms_fermi_velocity_1e5_m_per_s": 1.33, "resistivity_times_mean_free_path_1e-16_ohm_m2": 25.9, "lowest_plasma_frequency_eV": 1.45, "highest_plasma_frequency_eV": 1.83, "resistivity_times_mean_free_path_along_best_axis_1e-16_ohm_m2": 23.2, "resistivity_times_mean_free_path_along_worst_axis_1e-16_ohm_m2": 32.4}, "structure": {"cell": {"a": 3.927, "b": 3.961, "c": 22.409}, "sites": [["U", "2a", 0, 0, 0], ["U", "4j", 0.5, 0, 0.1495], ["Ni", "4i", 0, 0, 0.2493], ["Ni", "4j", 0.5, 0, 0.4044], ["P", "4i", 0, 0, 0.4475], ["P", "4j", 0.5, 0, 0.3044]], "relaxed_in": "r²SCAN", "starting_structure": "a calculated one from the Alexandria database"}, "ground_state": {"method": "r²SCAN", "program": "dft", "energy_above_hull_meV_per_atom": 22, "magnetic_order": "antiferromagnetic", "kind_of_order_is_decided_in_this_method": false}, "notes_on_the_results": {"notes": ["The plasma frequency is 1.83 eV along b, 1.70 along a and 1.45 along c, with a root mean square of 1.67. On their own k-mesh, these sums have 0.95 states per eV and atom at the Fermi level.", "The resistivity times λ is 23.2 × 10⁻¹⁶ Ω m² along b, 23.8 along a and 32.4 along c, with a harmonic mean of 25.9.", "The remaining notes are on the crystal's structure and ground state.", "The ground state's moments on uranium are the spins alone, without the orbital moments that spin–orbit coupling brings. The real moments on uranium, and their order, may be quite different, and in many such metals they vanish.", "The magnetic order is undecided, since the lowest states are too close to rank with confidence.", "In its magnetic order, a distortion strains the crystal by up to 0.7% and shifts atoms by up to 0.02 Å, which is averaged out in the structure that is given."]}, "run_times": {"this_property": ["r²SCAN single point with band energies, 15 runs (22 atoms, 400 k-points, spin-polarised): from 4.1 min (bands at 330 k-points) to 15 min (bands at 320 k-points) on 16 vCPUs, summing to 1.8 h.", "BoltzTraP2, band interpolation and Boltzmann transport, 4 runs (22 atoms, 26 bands): from 4 s (122 irreducible k-points) to 27 s (2,308 irreducible k-points) on 4 vCPUs (AMD EPYC), summing to 44 s.", "Together these used 29 vCPU-hours."]}}